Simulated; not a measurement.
{"material": "amorphous Hf₈₄Zr₁₆ oxide", "family": "amorphous high-κ oxides", "design": {"base": "Hf", "second": "Zr", "second_percent": 16, "third": null, "third_percent": 0, "fourth": null, "fourth_percent": 0, "nitrogen": 0}, "nominal_atomic_percent": {"Hf": 28.0, "O": 66.67, "Zr": 5.33}, "method": "The learned potential PET-MAD-S 1.6 cooled 6 melts of about 100 atoms (starting temperature 4200 to 4400 K) at 93 to 97 K/ps, with its pressure corrected to DFT's, to 45% of their starting temperature, and then to 300 K in a few ps. r²SCAN+rVV10 then relaxed each glass's atoms and volume at 0 K. Springs kept the hot anions from pairing. So fast a quench leaves more disorder than a real glass has, and the composition may really crystallise or unmix. VASP then calculated the cells in r²SCAN+rVV10 at one k-point, without spin. A learned potential proposes how the ions follow a strain or a field, and directions in which it slides are pinned. That can leave one cell's modulus a fifth too high. The moduli are Voigt's averages, an upper bound. Neighbours are counted within 1.32 times the cation's usual distance to its three nearest anions, and their means are over the cations. The mean bond length averages each kind of bond's median. The formation energy is from the elements' crystals and molecules, with no correction. The electrons' responses are plain r²SCAN's. The spectrum is of independent electrons on a finer mesh, with the empty bands raised by HSE06's shift. Tauc's line is fitted where α is 30,000 to 200,000 per cm, and no gap is given where it ends well below the cells' lowest transitions. The index is at 633 nm, from ε∞ in a finite field, with that spectrum's dispersion.", "check_against_measurements": {"summary": "Against measurements on dense films and bulk glasses of oxides and oxynitrides, this method's mean error, and its root-mean-square error in a change, were: density 1% low and 5% (45 cases); Young's modulus 18% low and 21% (29 cases); index 1% high and 3% (34 cases); dielectric constant κ 3% low and 37% (76 cases); Tauc gap 13% low and 23% (31 cases, and 1 with no value). Over amorphous materials of all sorts, they were 1% high and 2% for 50 bond lengths, and 1% high and 13% for 53 coordination numbers. No formation energy or thermal conductivity was compared.", "properties": {"density": {"bar": "met", "least_change_taken_as_resolved": "12%"}, "Young's modulus": {"bar": "missed, with an error in a change of 21% (23% among films), against a bar of 11% and 64% for predicting no change", "least_change_taken_as_resolved": "26%"}, "refractive index": {"bar": "missed, with an error in a change of 4.1% among films, against a bar of 3.5% and 19% for predicting no change", "least_change_taken_as_resolved": "7%"}, "dielectric constant κ": {"bar": "missed, with an error in a change of 37% (45% among films), against a bar of 15% and 90% for predicting no change", "least_change_taken_as_resolved": "57%"}, "Tauc gap": {"bar": "missed, with an error in a change of 23%, against a bar of 9% and 39% for predicting no change", "least_change_taken_as_resolved": "26%"}, "mean bond length": {"bar": "missed, with an error in a change of 2.7% among films, against a bar of 2% and 22% for predicting no change", "least_change_taken_as_resolved": "4%"}, "mean coordination number": {"bar": "missed, with an error in a change of 13% (15% among films), against a bar of 10% and 69% for predicting no change", "least_change_taken_as_resolved": "17%"}}}, "density_g_per_cm3": {"mean": 8.853, "standard_error": 0.108, "cells": 6}, "youngs_modulus_gpa": {"mean": 149.079, "standard_error": 3.589, "cells": 6}, "refractive_index": {"mean": 2.11, "standard_error": 0.012, "cells": 4}, "static_dielectric_constant": {"mean": 19.136, "standard_error": 1.068, "cells": 4}, "tauc_gap_ev": {"mean": 5.299, "standard_error": 0.071, "cells": 4}, "mean_coordination": {"mean": 6.52, "standard_error": 0.076, "cells": 6}, "mean_bond_length_angstrom": {"mean": 2.111, "standard_error": 0.006, "cells": 6}, "formation_energy_ev_per_atom": {"mean": -3.713, "standard_error": 0.006, "cells": 6}, "neighbours": {"Hf": {"O": {"number": 6.506, "median_distance_angstrom": 2.107}}, "O": {"Hf": {"number": 2.732, "median_distance_angstrom": 2.107}, "Zr": {"number": 0.528, "median_distance_angstrom": 2.131}}, "Zr": {"O": {"number": 6.594, "median_distance_angstrom": 2.131}}}, "spectrum": {"note": "Near and below the gap it includes the defect states that so fast a quench leaves.", "photon_energy_ev": [4.3, 4.8, 5.3, 5.8, 6.3, 6.8, 7.3, 7.8, 8.3], "epsilon_2": [0.0, 0.0, 0.041, 0.36, 1.241, 2.651, 4.164, 5.153, 5.592]}, "notes_on_the_results": {"remarks": ["HSE06's highest filled and lowest empty levels at Γ, which may be a defect's, lie 5.06, 5.02, 5.07, 5.34 eV apart in the cells. It puts the six levels on each side of the gap 1.12 eV further apart, on average, than r²SCAN does.", "Tauc's line is fitted to the cells' mean r²SCAN spectrum of independent electrons, raised by that much, where α is 30,000 to 200,000 cm⁻¹. α first reaches 10,000 cm⁻¹ at 5.50 eV and 100,000 cm⁻¹ at 6.15 eV.", "The cells' own indices are 2.083, 2.130, 2.095, 2.130, and those cells' mean density is 8.817 g/cm³."]}, "run_times": ["melt and quench on the learned potential PET-MAD-S 1.6 (with VASP's single points, to correct its pressure), 6 runs (99 to 102 atoms): 6,706 to 7,341 s each on 4 vCPUs (AMD EPYC).", "r²SCAN+rVV10 relaxation in VASP, 6 runs (99 to 102 atoms): 318 to 1,533 s each on 16 vCPUs (AMD EPYC).", "r²SCAN response to a field in VASP, 4 runs (99 to 102 atoms): 930 to 1,986 s each on 16 vCPUs (AMD EPYC, Intel Xeon).", "r²SCAN+rVV10 force constants in VASP, 4 runs (99 to 102 atoms): 448 to 720 s each on 16 vCPUs (AMD EPYC).", "r²SCAN+rVV10 elastic constants in VASP, 6 runs (99 to 102 atoms): 886 to 2,136 s each on 16 vCPUs (AMD EPYC, Intel Xeon).", "HSE06 levels in VASP, 4 runs (99 to 102 atoms): 185 to 259 s each on 16 vCPUs (AMD EPYC).", "r²SCAN optical spectrum in VASP, 4 runs (99 to 102 atoms): 508 to 580 s each on 16 vCPUs (AMD EPYC, Intel Xeon)."]}